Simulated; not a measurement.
{"formula": "Na2CrSb2S6", "space_group": "C2/m", "property": "orbital make-up of the electronic states", "method": {"name": "r²SCAN, with Löwdin's projections of the states", "program": "our DFT code", "known_error": "In our tests on 61 crystals, our DFT code and VASP agreed within 0.05 eV on a centre and 1 point on a share nine times in ten, but another choice of orbitals often changes a share by 10 to 60% of itself, and typically moves a centre by 0.1 eV, or by 0.3 for an early metal's d and 0.7 for a metal's p."}, "notes": ["Our DFT code projects the states on free atoms' orbitals, made orthogonal by Löwdin's method, and our own script averages over energy, so counts and shares are approximate.", "A shell's centre is the mean energy of the middle 80% of its filled states, over all its element's atoms, and its marks are the means around their 10% and 90% points. Its count includes its share of the bonds, so a formally empty shell has one too.", "Energies are from the Fermi level, and states are counted down to −17 eV. A shell may have gaps between its marks, so its centre is a mean and needn't be a level. Weight in a distant band can pull a mark far out, and the centre too.", "Densities of states are of both spins, and are converged to about 5%, except beside narrow peaks and in dips. Those at the Fermi level are averaged over about 0.1 eV, so beside a steep edge they take in its tail.", "The rest of the states lies in shells that aren't named, such as most elements' outer s, or in no orbital, as between the atoms. Most metals' empty p shells aren't projected on, so their neighbours' counts and shares take in part of that weight.", "These states are calculated without spin–orbit coupling, which would split Sb 5p.", "The remaining notes are on the crystal's structure and ground state.", "Without a U, r²SCAN can turn an insulating sulfide or selenide with moments into a metal, as r²SCAN did GaV₄S₈ in our tests, though most such metals had no gap in HSE06 either.", "r²SCAN can give a metal moments that are too large, or that the real one lacks, and can choose the wrong order."], "caution": "The crystal's structure or ground state is in some doubt; see the notes after the results.", "values": {"filled_shells": {"Cr 3d": {"electrons_per_atom": 4.7, "centre_eV": -2.69, "lower_mark_eV": -5.7, "upper_mark_eV": -1.3}, "Sb 5s": {"electrons_per_atom": 1.8, "centre_eV": -8.63, "lower_mark_eV": -14.2, "upper_mark_eV": -0.7}, "Sb 5p": {"electrons_per_atom": 2.3, "centre_eV": null, "lower_mark_eV": null, "upper_mark_eV": -2.8}, "S 3p": {"electrons_per_atom": 4.7, "centre_eV": -3.23, "lower_mark_eV": -5.7, "upper_mark_eV": -1.4}}, "states_at_the_fermi_level_per_eV_per_atom": 0.3, "mean_states_per_eV_per_atom_in_ranges_from_the_fermi_level": {"−1.5 to 0 eV": 0.21, "−0.3 to 0 eV": 0.36, "0 to 0.3 eV": 0.23, "0 to 1.5 eV": 0.14}, "shares_at_the_fermi_level_percent": {"S 3p": 68, "Sb 5s": 20, "Cr 3d": 6, "Sb 5p": 1, "the rest": 4}, "states_at_the_fermi_level_per_eV_per_atom_of_its_element": {"Cr 3d": 0.21, "Sb 5s": 0.33, "Sb 5p": 0.022, "S 3p": 0.38}}, "structure": {"cell": {"a": 6.62, "b": 11.078, "c": 7.107, "beta": 108.76}, "sites": [["Na", "4g", 0, 0.1754, 0], ["Cr", "2c", 0, 0, 0.5], ["Sb", "4h", 0, 0.3325, 0.5], ["S", "4i", 0.2191, 0, 0.286], ["S", "8j", 0.2255, 0.1546, 0.7126]], "relaxed_in": "r²SCAN", "starting_structure": "a calculated one from the Alexandria database"}, "ground_state": {"method": "r²SCAN", "program": "our DFT code", "energy_above_hull_meV_per_atom": 58, "magnetic_order": "ferromagnetic", "kind_of_order_is_decided_in_this_method": false}, "notes_on_the_results": {"notes": ["Part of Sb 5p lies far down, among the s bands, which pull its lower mark down to −13.4 eV, and can pull its centre too, which comes out at −5.75 eV, so neither is given as a value.", "Within 1.5 eV of the Fermi level the density of states, per eV and atom and averaged over about 0.1 eV, is highest (0.57) at the lower end of that range. Unaveraged, it is under 0.002, as in a gap or a very light band, from about +0.48 to +1.08 eV.", "The remaining notes are on the crystal's structure and ground state.", "The magnetic order is undecided, since the lowest states are too close to rank with confidence.", "The ground state's Fermi level lies about 0.5 eV below a gap of about 0.6 eV, with 1 hole between them for every 11 atoms."]}, "run_times": {"this_property": ["Our DFT code, r²SCAN single point with density of states (11 atoms, 294 k-points, 1,440-point k-mesh for the density of states, spin-polarised): 2.2 min on 16 vCPUs (Intel Xeon)."]}}